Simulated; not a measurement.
{"formula": "C11H13BrN2O2", "space_group": "P2_1", "property": "orbital make-up of the electronic states", "method": {"name": "r²SCAN+rVV10, with Löwdin's projections of the states", "program": "our DFT code", "known_error": "In our tests on 61 crystals, our DFT code and VASP agreed within 0.05 eV on a centre and 1 point on a share nine times in ten, but another choice of orbitals often changes a share by 10 to 60% of itself, and typically moves a centre by 0.1 eV, or by 0.3 for an early metal's d and 0.7 for a metal's p."}, "notes": ["Our DFT code projects the states on free atoms' orbitals, made orthogonal by Löwdin's method, and our own script averages over energy, so counts and shares are approximate.", "A shell's centre is the mean energy of the middle 80% of its filled states, over all its element's atoms, and its marks are the means around their 10% and 90% points. Its count includes its share of the bonds, so a formally empty shell has one too.", "Energies are from the valence-band top, and states are counted down to −12 eV. A shell may have gaps between its marks, so its centre is a mean and needn't be a level. Weight in a distant band can pull a mark far out, and the centre too.", "The shares of the highest filled and the lowest empty state are means over any states that are degenerate with them. Those within 0.3 eV can differ, since a flatter band nearby can outweigh that state.", "The rest of the states lies in shells that aren't named, such as most elements' outer s, or in no orbital, as between the atoms.", "These states are calculated without spin–orbit coupling, which would split Br 4p.", "The remaining notes are on the crystal's structure and ground state.", "In a crystal of molecules, the gap in r²SCAN+rVV10 was typically 35 to 45% narrower than by G₀W₀ in our tests."], "caution": "Some of these results are doubtful; see the notes after them.", "values": {"filled_shells": {"C 2p": {"electrons_per_atom": 2.7, "centre_eV": -5.17, "lower_mark_eV": -9.5, "upper_mark_eV": -1.1}, "H 1s": {"electrons_per_atom": 0.6, "centre_eV": -6.59, "lower_mark_eV": -10.1, "upper_mark_eV": -3.5}, "O 2p": {"electrons_per_atom": 4.6, "centre_eV": -4.93, "lower_mark_eV": -9.0, "upper_mark_eV": -2.1}, "N 2p": {"electrons_per_atom": 3.7, "centre_eV": -7.5, "lower_mark_eV": -10.2, "upper_mark_eV": -2.5}, "Br 4p": {"electrons_per_atom": 5.7, "centre_eV": -1.27, "lower_mark_eV": -1.9, "upper_mark_eV": -0.9}}, "shares_within_0.3_eV_of_the_valence_band_top_percent": {"C 2p": 81, "N 2p": 15, "H 1s": 2, "the rest": 1}, "shares_within_0.3_eV_of_the_conduction_band_bottom_percent": {"C 2p": 85, "O 2p": 4, "N 2p": 3, "H 1s": 2, "the rest": 6}, "shares_of_the_highest_filled_state_percent": {"C 2p": 80, "N 2p": 17, "H 1s": 2, "the rest": 1}, "shares_of_the_lowest_empty_state_percent": {"C 2p": 87, "N 2p": 3, "O 2p": 3, "H 1s": 1, "the rest": 6}}, "structure": {"cell": {"a": 7.499, "b": 5.329, "c": 14.343, "beta": 101.89}, "sites": [["C", "2a", 0.0126, 0, 0.1593], ["C", "2a", 0.0123, 0.7167, 0.8996], ["C", "2a", 0.1392, 0.3563, 0.8319], ["C", "2a", 0.1835, 0.793, 0.9493], ["C", "2a", 0.2036, 0.98, 0.1993], ["C", "2a", 0.2853, 0.1801, 0.164], ["C", "2a", 0.293, 0.7741, 0.2629], ["C", "2a", 0.3092, 0.4321, 0.8808], ["C", "2a", 0.3617, 0.843, 0.3679], ["C", "2a", 0.3316, 0.6472, 0.9388], ["C", "2a", 0.5, 0.0534, 0.382], ["H", "2a", 0.1141, 0.7692, 0.4062], ["H", "2a", 0.1452, 0.0782, 0.3906], ["H", "2a", 0.1252, 0.1912, 0.7867], ["H", "2a", 0.1822, 0.4725, 0.0669], ["H", "2a", 0.2005, 0.961, 0.9928], ["H", "2a", 0.1984, 0.6173, 0.2609], ["H", "2a", 0.2563, 0.9323, 0.4875], ["H", "2a", 0.271, 0.6379, 0.6488], ["H", "2a", 0.4279, 0.6776, 0.4045], ["H", "2a", 0.4119, 0.7008, 0.2388], ["H", "2a", 0.4275, 0.231, 0.1757], ["H", "2a", 0.4284, 0.3247, 0.8736], ["H", "2a", 0.4672, 0.7012, 0.9756], ["O", "2a", 0.3639, 0.5005, 0.6595], ["O", "2a", 0.4846, 0.2441, 0.4266], ["N", "2a", 0.1562, 0.3216, 0.1049], ["N", "2a", 0.2107, 0.9116, 0.4153], ["Br", "2a", 0.0553, 0.9097, 0.622]], "relaxed_in": "r²SCAN+rVV10", "starting_structure": "a measured one from the Crystallography Open Database"}, "ground_state": {"method": "r²SCAN+rVV10", "program": "our DFT code", "energy_above_hull_meV_per_atom": 155, "magnetic_order": "none"}, "notes_on_the_results": {"notes": ["What a shell has below the lowest energy that is counted, as in the 2s bands of N, O and F, is left out, so its count can be short. That limit may run through a band here, so the marks and centres of H 1s and N 2p may depend on it."]}, "run_times": {"this_property": ["Our DFT code, r²SCAN+rVV10 single point with density of states (58 atoms, 60 k-points, 352-point k-mesh for the density of states): 1.7 min on 16 vCPUs (AMD EPYC)."]}}